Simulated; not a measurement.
{"formula": "Ga2Al2Sb2O9", "space_group": "Pbam", "property": "electronic permittivity and Born charges", "method": {"name": "HSE06 perturbation theory, with the ions held, on the structure from r²SCAN", "program": "dft", "known_error": "In our tests of HSE06 on 19 crystals without moments, the electronic permittivity was typically 2% from the measured one, and at worst 35% too low."}, "notes": ["The indices and the reflectance, at normal incidence, hold well below the gap and above the vibrations, and the polarisability is by Clausius and Mossotti's relation. A single permittivity is a mean over directions, and the single index and the reflectance follow from the mean electronic permittivity. The principal indices are listed lowest first, and the birefringence is their spread.", "Tensors have x along a and y in the plane of a and b, and a Born tensor is that of the atom at its site's listed position, with a row for each direction of the field. An element's sites are numbered in the structure's order.", "The structure's stability wasn't tested in HSE06.", "The values leave out spin–orbit coupling.", "The remaining notes are on the crystal's structure and ground state.", "The gap in r²SCAN is typically 20 to 30% too narrow, by our tests."], "caution": "Some of these results are doubtful; see the notes after them.", "values": {"electronic_permittivity": 3.8, "refractive_index": 1.95, "principal_refractive_indices": [1.925, 1.939, 1.983], "birefringence": 0.058, "reflectance_below_the_gap": 0.104, "electronic_polarisability_Å3_per_formula_unit": 21.0, "electronic_permittivity_tensor": [[3.76, 0, 0], [0, 3.93, 0], [0, 0, 3.71]], "born_charges_e": [{"site": "Ga", "mean": 3.09, "tensor": [[2.96, -0.26, 0], [-0.11, 3.04, 0], [0, 0, 3.28]]}, {"site": "Al", "mean": 3.07, "tensor": [[3.14, 0.12, 0], [0.06, 2.94, 0], [0, 0, 3.12]]}, {"site": "Sb", "mean": 3.66, "tensor": [[3.61, -0.64, 0], [-0.85, 4.34, 0], [0, 0, 3.04]]}, {"site": "O1", "mean": -2.18, "tensor": [[-2.3, 0.81, 0], [0.71, -2.29, 0], [0, 0, -1.96]]}, {"site": "O2", "mean": -2.06, "tensor": [[-2.36, 0.31, 0], [0.35, -1.65, 0], [0, 0, -2.17]]}, {"site": "O3", "mean": -2.38, "tensor": [[-1.89, 0.2, 0], [-0.35, -3.73, 0], [0, 0, -1.52]]}, {"site": "O4", "mean": -2.15, "tensor": [[-2.15, 0.02, -0.47], [-0.15, -1.9, 0.4], [-0.75, 0.45, -2.39]]}]}, "structure": {"cell": {"a": 7.917, "b": 8.019, "c": 5.738}, "sites": [["Ga", "4g", 0.155, 0.3372, 0], ["Al", "4e", 0, 0, 0.2419], ["Sb", "4h", 0.1801, 0.6673, 0.5], ["O", "2c", 0, 0.5, 0], ["O", "4g", 0.1234, 0.904, 0], ["O", "4h", 0.1365, 0.919, 0.5], ["O", "8i", 0.1399, 0.1956, 0.2581]], "relaxed_in": "r²SCAN", "starting_structure": "a guess, made by putting other elements into another crystal's structure, and relaxing or resizing it with learned potentials"}, "ground_state": {"method": "r²SCAN", "program": "dft", "energy_above_hull_meV_per_atom": 0, "magnetic_order": "none"}, "notes_on_the_results": {"notes": ["Those differ slightly, which adds to the error of any difference between the runs, and can by itself fail a check.", "The field's k-mesh was a little too coarse. So HSE06's response is corrected by two thirds of the change that r²SCAN shows from that mesh to a converged one, since HSE06's electronic permittivity changed by about that share in our tests. Uncorrected, the mean electronic permittivity is 3.76."]}, "run_times": {"this_property": ["HSE06 single point (30 atoms, 8 k-points): 17 s on 16 vCPUs (AMD EPYC).", "HSE06 DFPT permittivity and Born charges with their ground state (30 atoms, 8 k-points): 10 min on 16 vCPUs (AMD EPYC).", "r²SCAN DFPT permittivity and Born charges with their ground state (30 atoms, 8 k-points): 83 s on 16 vCPUs (AMD EPYC).", "r²SCAN DFPT permittivity and Born charges with their ground state (30 atoms, 24 k-points, further k-points of its own for the field's response): 19 s on 16 vCPUs (AMD EPYC).", "Together these used 3.2 vCPU-hours."]}}